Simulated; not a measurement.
{"formula": "PuTa6Cl18", "space_group": "R-3", "property": "orbital make-up of the electronic states", "method": {"name": "r²SCAN+U (U = 1 eV on Pu), with Löwdin's projections of the states", "program": "dft", "known_error": "We haven't tested it with a U on an f shell, and without a U another choice of orbitals often changes a share by 10 to 60% of itself, and typically moves a centre by 0.1 eV, or by 0.3 for an early metal's d and 0.7 for a metal's p."}, "notes": ["The DFT code projects the states on free atoms' orbitals, made orthogonal by Löwdin's method, and our own script averages over energy, so counts and shares are approximate.", "The remaining notes are on the crystal's structure and ground state.", "r²SCAN+U can choose the wrong magnetic order, or give one to a crystal that really has none."], "caution": "The crystal's structure or ground state is in some doubt; see the notes after the results.", "structure": {"cell": {"a": 9.455, "c": 25.765}, "sites": [["Pu", "3a", 0, 0, 0], ["Ta", "18f", 0.041, 0.1946, 0.5462], ["Cl", "18f", 0.0205, 0.2455, 0.9381], ["Cl", "18f", 0.0479, 0.2286, 0.3917], ["Cl", "18f", 0.0583, 0.2572, 0.1671]], "relaxed_in": "r²SCAN+U (U = 1 eV on Pu)", "starting_structure": "a guess, made by putting other elements into another crystal's structure, and relaxing or resizing it with learned potentials"}, "values": {"filled_shells": null, "shares_of_the_band_edges_percent": null}, "ground_state": {"method": "r²SCAN+U", "program": "dft", "energy_above_hull_meV_per_atom": 0, "magnetic_order": "ferromagnetic", "kind_of_order_is_decided_in_this_method": false}, "notes_on_the_results": {"notes": ["A run for this analysis departs from the ground state's: a moment differs by 2.00 μB. So one of the two isn't converged, or they are in different states. For that reason its figures, which follow, don't count as the crystal's values. Filled states per atom, of the shells that this analysis covers, with their centre, and in brackets their mean energies around the 10% and the 90% mark: Pu 6d, 1.7 electrons at −6.82 eV (−16.14 to −3.30); Pu 5f, 5.2 electrons at −1.81 eV (−3.40 to −1.22); Ta 5d, 3.5 electrons at −3.39 eV (−6.42 to −1.22); Cl 3p, 5.3 electrons at −4.63 eV (−6.39 to −3.05). Energies are from the valence-band top, and states are counted down to −12 eV, or −17 for Pu 6d, Ta 5d and Cl 3p. A shell may have gaps between its marks, and a little weight in a distant band can pull either one far out. The d shell of Pu is wide enough to take in part of its neighbours' states, so its count can be too high. The U lowers the filled states of the shell that it acts on and raises the empty ones, so these figures depend on its size. In reality the 5f states of Pu are much changed by spin–orbit coupling and by correlation, which are left out, so their figures are only a rough guide.", "A run for this analysis departs from the ground state's: a moment differs by 2.00 μB. So one of the two isn't converged, or they are in different states. For that reason its figures, which follow, don't count as the crystal's values. States within 0.3 eV of the valence-band top: 60% Ta 5d, 35% Cl 3p and 5% in other orbitals. The highest filled state itself is 61% Ta 5d, 35% Cl 3p and 4% in other orbitals. States within 0.3 eV of the conduction-band bottom: 62% Ta 5d, 33% Cl 3p and 5% in other orbitals. The lowest empty state itself is 61% Ta 5d, 33% Cl 3p and 6% in other orbitals. The analysis covers only Pu 6d, Pu 5f, Ta 5d and Cl 3p, so any other shell, such as the s of Pu and Ta, counts among the other orbitals, however large its part. The other spin's edge lies 1.21 eV below the top and 0.50 eV above the bottom. The top and the bottom have opposite spins. The U lowers the filled states of the shell that it acts on and raises the empty ones, so these figures depend on its size. In reality the 5f states of Pu are much changed by spin–orbit coupling and by correlation, which are left out, so their figures are only a rough guide.", "The remaining notes are on the crystal's structure and ground state.", "The ground state's moments on plutonium are the spins alone, without the orbital moments that spin–orbit coupling brings. The real moments on plutonium, and their order, may be quite different, or they may vanish.", "The magnetic order is undecided, since the lowest states are too close to rank with confidence.", "An order of the f orbitals strains the crystal by up to 0.2% and shifts atoms by up to 0.01 Å, which is averaged out in the structure that is given.", "The electrons with a U may settle in several states, and this is the lowest that a search found in this cell."]}, "run_times": {"this_property": ["r²SCAN+U single point with density of states, 2 runs (25 atoms, 392-point k-mesh for the density of states, spin-polarised): 9.5 min (180 k-points) and 14 min (80 k-points) on 16 vCPUs."]}}